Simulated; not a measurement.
{"formula": "Cs2PbMgI6", "space_group": "Fm-3m", "property": "refractive index and optical absorption", "method": {"name": "r²SCAN with spin–orbit coupling, by independent particles, with the shift that would give HSE06's gap without the coupling, and without excitons, local fields or phonons", "program": "dft", "known_error": "In our tests it missed 15 measured gaps of compounds of Tl, Pb or Bi by 0.4 eV on average, mostly too low, and eight refractive indices were 4% too high."}, "notes": ["Each transition is smeared by 0.1 eV, which limits how well an onset is placed.", "In our tests on five halides of Tl or Pb, HSE06's gap with the coupling was 0.4 to 1.0 eV narrower than the measured one.", "The remaining notes are on the crystal's structure and ground state.", "Without spin–orbit coupling, the gap in r²SCAN+rVV10 of a halide of Tl or Pb is typically about 10% too narrow.", "With spin–orbit coupling a gap in r²SCAN+rVV10 is usually too narrow, so it needn't be nearer the real one than the gap without."], "caution": "Some of these results are doubtful; see the notes after them.", "values": {"refractive_index_at_long_wavelengths": 2.12, "electronic_permittivity": 4.51, "refractive_index_at_589_nm": 2.31, "abbe_number": null, "onset_of_direct_absorption_at_1_per_μm_eV": 2.7, "onset_above_band_gap_eV": 0.33, "onset_of_direct_absorption_at_10_per_μm_eV": 2.88, "direct_absorption_at_589_nm_per_μm": 0, "efficiency_of_an_ideal_solar_cell_0.5_μm_thick_by_direct_absorption_percent": 7.5}, "structure": {"cell": {"a": 12.076}, "sites": [["Cs", "8c", 0.25, 0.25, 0.25], ["Pb", "4a", 0, 0, 0], ["Mg", "4b", 0.5, 0.5, 0.5], ["I", "24e", 0.2604, 0, 0]], "relaxed_in": "r²SCAN+rVV10", "starting_structure": "a calculated one from the Alexandria database"}, "ground_state": {"method": "r²SCAN+rVV10", "program": "dft", "energy_above_hull_meV_per_atom": 49, "magnetic_order": "none"}, "notes_on_the_results": {"notes": ["Every transition is moved up by 0.37 eV, which without the coupling would make the least direct gap 3.21 eV, as in HSE06. The coupling narrows r²SCAN's least direct gap by 0.52 eV, to 2.32 eV, which the shift makes 2.69 eV. It narrows r²SCAN's band gap by 0.43 eV, and the same change turns the 2.80 eV in HSE06 into 2.37 eV.", "Up to 10 eV, the mean ε₂, smoothed by 0.1 eV, has peaks of 4.8 at 3.2 eV, 3.6 at 5.1 eV, 5.9 at 6.9 eV and 3.8 at 9.1 eV.", "The index rises by 0.2465 from 656 to 486 nm, for an Abbe number of 5.3, which doesn't count, since the crystal absorbs at or near those wavelengths.", "Sunlight (AM1.5G) offers 8.0 mA/cm² above the band gap of 2.37 eV, of which a film 500 nm thick on a mirror, with no reflection at its front, absorbs 4.0 by direct transitions. With only the radiative loss of a perfect absorber with that gap, a film's efficiency would be 7.5%. With so indirect a gap a real film also absorbs with a phonon's help, as silicon does, and could be far more efficient.", "Without the coupling, by the same functional and shift, absorption would reach 1 per μm at 3.21 eV, which is 0.41 eV above its band gap of 2.80 eV; the index at 589 nm would be 2.20; the Abbe number would be 10.5; a film's efficiency would be 2.3%."]}, "run_times": {"this_property": ["r²SCAN single point, 2 runs (10 atoms): 7 s (3×3×3 k-mesh) and 25 s (5×5×5 k-mesh) on 4 vCPUs (Intel Xeon).", "r²SCAN single point with band energies, 2 runs (10 atoms, 3×3×3 k-mesh): 13 s (bands at 13 k-points) and 20 s (bands at 22 k-points) on 4 vCPUs (Intel Xeon).", "HSE06 single point with band energies (10 atoms, 3×3×3 k-mesh, bands at 3 k-points): 32 s on 16 vCPUs (Intel Xeon).", "r²SCAN+SOC single point with band energies (10 atoms, 3×3×3 k-mesh, with a search for the band edges over many further k-points): 18 s on 16 vCPUs (Intel Xeon).", "r²SCAN+SOC single point with independent-particle optics (10 atoms, 4×4×4 k-mesh, 20×20×20 k-mesh for the optics, 290 bands): 23 min on 16 vCPUs (Intel Xeon).", "r²SCAN single point with independent-particle optics (10 atoms, 4×4×4 k-mesh, 20×20×20 k-mesh for the optics, 145 bands): 2.5 min on 16 vCPUs (Intel Xeon).", "r²SCAN single point with independent-particle optics (10 atoms, 4×4×4 k-mesh, 145 bands, k·p interpolation between the k-points): 77 s on 4 vCPUs (Intel Xeon).", "Together these used 7.2 vCPU-hours."]}}